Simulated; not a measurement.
{"formula": "Cd3ZnTe4", "space_group": "I-42m", "property": "point defect", "of": {"defect": "Te vacancy"}, "method": {"name": "DD-RSH-CAM supercell at one k-point, with the atoms held where r²SCAN+rVV10 left them after a search in PBEsol, and corrected for its size", "program": "VASP 6.6.1, with our DFT code for the band gap and the permittivities, and pydefect 0.10.1 for the correction", "known_error": "Seven anion vacancies' levels were 0.2 eV from measured ones on average."}, "notes": ["Charges from +2 to −4 were calculated, in a supercell of 48 atoms whose images lie 12.0 Å apart. There, at one mean-value k-point, away from Γ, VASP relaxed 21 defect structures with PBEsol, and then, with r²SCAN+rVV10, the best at each charge that the defect held. A relaxation stops, often at its first step in the second functional, once it is predicted to gain under 4 meV more in the first or 8 meV in the second, and that gain is counted. One that runs out of steps may have up to 50 meV left. The size correction (after Kumagai and Oba) uses a static permittivity of 10.4 to 10.5 by axis.", "Only the nearest neighbours are listed, so longer bonds may be left out.", "The remaining notes are on the crystal's structure and ground state.", "The gap in r²SCAN+rVV10 is typically 20 to 30% too narrow, by our tests.", "With spin–orbit coupling a gap in r²SCAN+rVV10 is usually too narrow, so it needn't be nearer the real one than the gap without."], "caution": "Some of these results are doubtful; see the notes after them.", "values": {"host_band_gap_eV": 2.12, "stable_charges": [2, 0, -2], "transition_levels": [{"charges": "+2/0", "above_valence_band_eV": 1.01, "below_conduction_band_eV": 1.11}, {"charges": "0/-2", "above_valence_band_eV": 1.91, "below_conduction_band_eV": 0.21}]}, "structure": {"cell": {"a": 6.409, "c": 12.79}, "sites": [["Cd", "2a", 0, 0, 0], ["Cd", "4d", 0, 0.5, 0.25], ["Zn", "2b", 0, 0, 0.5], ["Te", "8i", 0.2377, 0.2377, 0.3803]], "relaxed_in": "r²SCAN+rVV10", "starting_structure": "a calculated one from the Alexandria database"}, "ground_state": {"method": "r²SCAN+rVV10", "program": "our DFT code", "energy_above_hull_meV_per_atom": 4, "magnetic_order": "none"}, "notes_on_the_results": {"notes": ["VASP then ran DD-RSH-CAM on five of the defect's structures and on the perfect cell, with the atoms held. Those are the states that were stable in r²SCAN or might become so, and the hybrid hasn't tested any other charge. The valence-band top is the perfect cell's highest level, moved by r²SCAN's step from its k-point to the true top, and the gap of 2.1 eV is DD-RSH-CAM's by our DFT code. These values leave out spin–orbit coupling, which narrows the ground state's gap by 0.27 eV. DD-RSH-CAM's share of exact exchange falls from 100% at short range to 13% at long range, which is the inverse of the crystal's electronic permittivity, and is half way between at 0.4 Å.", "As the Fermi level rises through the gap, the defect's charge goes from +2 to 0, then −2. (+2/0) lies 1.01 eV above the valence-band top and 1.11 eV below the conduction-band bottom. It takes more than one electron at once (negative U), and there the charge +1 lies 0.45 eV higher. (0/−2) lies 1.91 eV above the valence-band top and 0.21 eV below the conduction-band bottom. It takes more than one electron at once (negative U), and there the charge −1 lies 0.14 eV higher.", "Counting from the valence-band top, the study from r²SCAN+rVV10's energies, in HSE06's gap of 1.7 eV, has (+2/0) at 0.70 eV; (0/−2) at 1.53 eV. That puts (+2/0) 1.01 eV and (0/−2) 0.18 eV below HSE06's conduction-band bottom.", "At a charge of +2, its nearest Zn (at first 2.64 Å away) moves about 0.65 Å outwards, and its 3 nearest Cd (at first 2.82 Å away) move about 0.65 Å outwards. At a charge of 0, its nearest Zn (at first 2.64 Å away) moves about 0.6 Å outwards, and its 3 nearest Cd (at first 2.82 Å away) move by up to 0.5 Å outwards and 0.9 Å inwards. At a charge of −2, one Cd atom nearby moves 1.6 Å towards the site, and then has 1 Zn at 2.62 Å, 2 Te at 3.12 Å and 1 Cd at 3.30 Å, while one other Cd atom moves 1.1 Å towards the site.", "That near the conduction-band bottom, and at so high a charge, (0/−2) may not lie in the gap at all, given the error of the correction for the cell's size."]}, "run_times": {"this_property": ["Our DFT code, r²SCAN DFPT permittivity and Born charges with their ground state (8 atoms, 5×5×5 k-mesh, 7×7×7 k-mesh for the density and further k-points of its own for the field's response): 1.8 min on 4 vCPUs (AMD EPYC).", "Our DFT code, RPA@r²SCAN dielectric matrix at one q-point with its ground state (8 atoms, 4 k-points, 1,096 empty bands, 150 eV screening cutoff): 28 s on 16 vCPUs (AMD EPYC).", "Our DFT code, DD-RSH-CAM single point (8 atoms, 75 k-points): 62 s on 16 vCPUs (AMD EPYC).", "Our DFT code, r²SCAN single point, 2 runs (8 atoms): 5 s (32 k-points) and 12 s (147 k-points) on 4 vCPUs (Intel Xeon).", "Our DFT code, r²SCAN single point with band energies, 3 runs (8 atoms): from 6 s (32 k-points, bands at 3 k-points) to 19 s (32 k-points, bands at 39 k-points) on 4 vCPUs, summing to 40 s.", "Our DFT code, HSE06 single point (8 atoms, 75 k-points): 46 s on 16 vCPUs (Intel Xeon).", "Our DFT code, r²SCAN DFPT Γ-point phonons, permittivity and Born charges with their ground state (8 atoms, 5×5×5 k-mesh, 7×7×7 k-mesh for the density and further k-points of its own for the field's response): 4.1 min on 4 vCPUs (Intel Xeon 6975P-C).", "pydefect, finite-size charge corrections, 27 runs: 2 to 3 s each on 4 vCPUs, summing to 62 s.", "Its runs, timed or not, include those on the perfect crystal, and the semilocal search for the defect's structures."]}}